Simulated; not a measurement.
{"formula": "SrCa2CuF8", "space_group": "P-1", "property": "band gap", "method": {"name": "HSE06, without phonons or spin–orbit coupling", "program": "dft", "known_error": "In our tests on 44 magnetic insulators of 3d metals, HSE06 missed the measured gap, mostly an edge of absorption, by 0.7 eV on average, and was usually too wide."}, "notes": ["The least direct gap is taken within one spin.", "Excitations within a partly filled d shell can absorb light far below this gap.", "Coordinates of k are in the reciprocal axes of the conventional cell.", "The remaining notes are on the crystal's structure and ground state.", "r²SCAN can choose the wrong magnetic order, or give one to a crystal that really has none."], "caution": "The crystal's structure or ground state is in some doubt; see the notes after the results.", "structure": {"cell": {"a": 3.951, "b": 5.484, "c": 7.743, "alpha": 84.61, "beta": 88.91, "gamma": 85.35}, "sites": [["Sr", "1a", 0, 0, 0], ["Ca", "2i", 0.489, 0.4789, 0.2587], ["Cu", "1b", 0, 0, 0.5], ["F", "2i", 0.033, 0.3254, 0.7625], ["F", "2i", 0.0556, 0.1805, 0.2841], ["F", "2i", 0.3959, 0.7649, 0.4794], ["F", "2i", 0.506, 0.7377, 0.9827]], "relaxed_in": "r²SCAN", "starting_structure": "a calculated one from the Alexandria database"}, "values": {"band_gap_eV": 5.41, "gap_type": "between opposite spins", "valence_top_at": "zone-boundary point k = (0.5, 0, 0.5)", "conduction_bottom_at": "Γ", "least_direct_gap_eV": 5.46, "least_direct_gap_at": "Γ", "sizes_of_the_largest_moments_within_atomic_spheres_μB": {"Cu": 0.81}}, "ground_state": {"method": "r²SCAN", "program": "dft", "energy_above_hull_meV_per_atom": 57, "band_gap_eV": 2.17, "magnetic_order": "ferromagnetic", "kind_of_order_is_decided_in_this_method": false}, "notes_on_the_results": {"notes": ["The valence top is in the majority spin, and the conduction bottom in the other.", "The remaining notes are on the crystal's structure and ground state.", "The magnetic order is undecided, since the lowest states are too close to rank with confidence."]}, "run_times": {"this_property": ["HSE06 single point with band energies (12 atoms, 48 k-points, bands at 6 k-points, spin-polarised): 39 s on 16 vCPUs (AMD EPYC)."]}}